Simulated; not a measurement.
{"formula": "Tl3In3GeBr8", "space_group": "R-3m", "property": "Bader charges", "method": {"name": "r²SCAN+rVV10, with Bader's analysis of the density", "program": "our DFT code", "known_error": "In our tests on over 100 crystals, our DFT code's and VASP's mean charges of an element differed by 0.01 e in the median, and by about 0.3 e at most, in perchlorates, where our DFT code's match a calculation with all the electrons."}, "notes": ["A Bader charge is not an oxidation state: in a salt it's usually smaller, and in an alloy it also counts how the atoms share the space.", "Our own script averages the atoms' charges, and gives any maximum of the density on a bond between two like atoms of a non-metal or metalloid to those atoms.", "The values leave out spin–orbit coupling.", "The remaining notes are on the crystal's structure and ground state.", "Without spin–orbit coupling, the gap in r²SCAN+rVV10 of a halide of Tl or Pb is typically about 10% too narrow.", "With spin–orbit coupling a gap in r²SCAN+rVV10 is usually too narrow, so it needn't be nearer the real one than the gap without."], "values": {"mean_charges_e": {"Tl": 0.67, "In": 0.73, "Ge": 1.02, "Br": -0.65}, "mean_basin_volumes_Å3": {"Tl": 33.0, "In": 31.8, "Ge": 18.2, "Br": 38.2}}, "structure": {"cell": {"a": 9.218, "c": 22.675}, "sites": [["Tl", "9d", 0.5, 0, 0.5], ["In", "9e", 0.5, 0, 0], ["Ge", "3a", 0, 0, 0], ["Br", "6c", 0, 0, 0.2509], ["Br", "18h", 0.1459, 0.8541, 0.0723]], "relaxed_in": "r²SCAN+rVV10", "starting_structure": "a calculated one from the Alexandria database"}, "ground_state": {"method": "r²SCAN+rVV10", "program": "our DFT code", "energy_above_hull_meV_per_atom": 139, "magnetic_order": "none"}, "notes_on_the_results": {"notes": ["The basins leave out 7% of the cell, where the density is under 0.001 electrons per bohr³."]}, "run_times": {"this_property": ["Our DFT code, r²SCAN+rVV10 single point with Bader charges (15 atoms, 4×4×4 k-mesh): 43 s on 4 vCPUs (Intel Xeon)."]}}